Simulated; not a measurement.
{"formula": "LiGaS2", "space_group": "Pna2_1", "property": "Seebeck coefficient against doping and temperature", "of": {"carriers": "holes"}, "method": {"name": "Boltzmann equation at a constant relaxation time, on r²SCAN's bands with spin–orbit coupling", "program": "The DFT code and BoltzTraP2 26.3.1", "known_error": "In our only tests with gaps over 1 eV in r²SCAN, on three oxides and TiCoSb, whose gaps reach 2.2 eV, it fell short of all 14 measured coefficients, typically by a third."}, "notes": ["BoltzTraP2 interpolated the bands from 119 k-points that symmetry leaves distinct, and misses further points near the edges by about 3 meV.", "Each mass is that of one parabolic band with as many holes and the same conductivity or Seebeck coefficient.", "The values without an axis are for grains of all orientations side by side.", "While one sign of carrier conducts, the coefficient depends on how the relaxation time changes with energy, and not on its length. The second set of values has scattering in proportion to the density of states, which in doped crystals missed measurements by more, nearly always falling short, and sometimes had the wrong sign.", "Doping only moves the Fermi level in the static crystal's bands, which is crude at 10²¹ per cm³. Phonon drag and polarons are left out, and whether the crystal can be so doped or so heated isn't calculated.", "The remaining notes are on the crystal's structure and ground state.", "The gap in r²SCAN is typically 20 to 30% too narrow, by our tests."], "values": {"net_doping_per_cm3": [1e+18, 1e+19, 1e+20, 1e+21], "seebeck_coefficient_microvolt_per_K": {"300 K": [532, 337, 170, 69], "600 K": [664, 467, 277, 121], "900 K": [733, 535, 340, 162]}, "seebeck_coefficient_with_scattering_by_density_of_states_microvolt_per_K": {"300 K": [448, 254, 89, 17], "600 K": [564, 367, 180, 42], "900 K": [637, 439, 245, 76]}, "seebeck_coefficient_by_axis_microvolt_per_K": {"a": {"300 K": [510, 314, 144, 60], "600 K": [635, 438, 250, 109], "900 K": [712, 514, 320, 150]}, "b": {"300 K": [555, 360, 186, 70], "600 K": [675, 477, 285, 118], "900 K": [737, 539, 343, 162]}, "c": {"300 K": [580, 386, 218, 79], "600 K": [706, 508, 314, 137], "900 K": [759, 561, 364, 174]}}, "conductivity_over_relaxation_time_1e18_per_ohm_m_s": {"300 K": [0.024, 0.23, 2.1, 16], "600 K": [0.018, 0.18, 1.7, 14], "900 K": [0.013, 0.13, 1.3, 11]}, "conductivity_over_relaxation_time_by_axis_1e18_per_ohm_m_s": {"a": {"300 K": [0.043, 0.42, 3.4, 18], "600 K": [0.026, 0.26, 2.4, 16], "900 K": [0.017, 0.17, 1.7, 13]}, "b": {"300 K": [0.014, 0.14, 1.4, 13], "600 K": [0.013, 0.13, 1.2, 10], "900 K": [0.0098, 0.098, 0.96, 8.0]}, "c": {"300 K": [0.013, 0.13, 1.4, 17], "600 K": [0.015, 0.15, 1.5, 15], "900 K": [0.013, 0.13, 1.3, 12]}}, "fermi_level_below_the_valence_band_top_eV": {"300 K": [-0.09, -0.03, 0.04, 0.18], "600 K": [-0.26, -0.14, -0.01, 0.15], "900 K": [-0.46, -0.28, -0.1, 0.1]}, "conductivity_mass_in_electron_masses": {"300 K": [1.2, 1.2, 1.4, 1.7], "600 K": [1.6, 1.6, 1.6, 2.1], "900 K": [2.1, 2.1, 2.1, 2.6]}, "seebeck_mass_in_electron_masses": {"300 K": [1.4, 1.4, 1.6, 2.4], "600 K": [1.9, 1.9, 2.0, 2.3], "900 K": [2.1, 2.1, 2.2, 2.3]}, "highest_power_factor_over_relaxation_time_1e10_W_per_m_K2_s": {"300 K": 8.3, "600 K": 21, "900 K": 29}, "doping_at_that_power_factor_per_cm3": {"300 K": 6e+20, "600 K": 7e+20, "900 K": 9e+20}, "seebeck_coefficient_at_that_power_factor_microvolt_per_K": {"300 K": 90, "600 K": 144, "900 K": 170}, "with_a_coefficient_of_at_least_100_microvolt_per_K": {"highest_power_factor_over_relaxation_time_1e10_W_per_m_K2_s": {"300 K": 8.2}, "doping_at_that_power_factor_per_cm3": {"300 K": 4e+20}, "seebeck_coefficient_at_that_power_factor_microvolt_per_K": {"300 K": 101}}, "gap_of_these_bands_eV": 3.64}, "structure": {"cell": {"a": 6.532, "b": 7.87, "c": 6.244}, "sites": [["Li", "4a", 0.0854, 0.1224, 0], ["Ga", "4a", 0.0734, 0.626, 0.0037], ["S", "4a", 0.0663, 0.6163, 0.3699], ["S", "4a", 0.0944, 0.1363, 0.3892]], "relaxed_in": "r²SCAN", "starting_structure": "a measured one from the Crystallography Open Database"}, "ground_state": {"method": "r²SCAN", "program": "dft", "energy_above_hull_meV_per_atom": 0, "magnetic_order": "none"}, "notes_on_the_results": {"notes": ["The bands have a gap of 3.64 eV, against a gap of 3.66 eV without spin–orbit coupling.", "Within 0.3 eV of their top, the valence bands have maxima at Γ (one valley), at Γ (one valley, 0.08 eV lower), at Γ (one valley, 0.21 eV lower) and at the zone-boundary point k = (0, 0, 0.5) (one valley, in one spin–orbit branch, 0.29 eV lower). Here k is in the reciprocal axes of the conventional cell. Valleys with a barrier of under 15 meV between them count as one. Where the coupling parts the spins, a valley that is named for a point may lie beside it.", "The highest power factor is sought among the dopings of 10¹⁷ to 10²¹ per cm³ that give the coefficient the carriers' own sign, and leave the Fermi level within 0.5 eV of the gap. At 300 K its coefficient is under 100 μV/K in size, so the carriers' own conduction of heat would leave a poor thermoelectric."]}, "run_times": {"this_property": ["r²SCAN+SOC single point with band energies, 3 runs (16 atoms, 36 k-points): from 20 s (bands at 27 k-points) to 29 s (bands at 98 k-points) on 16 vCPUs (AMD EPYC), summing to 70 s.", "BoltzTraP2, band interpolation and Boltzmann transport (16 atoms, 26 bands, 119 irreducible k-points): 7 s on 4 vCPUs (AMD EPYC).", "BoltzTraP2, band interpolation and search for valleys (16 atoms, 26 bands, 119 irreducible k-points): 3 s on 4 vCPUs (AMD EPYC).", "Together these used 19 vCPU-minutes."]}}